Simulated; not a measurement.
{"formula": "NaGdGeO4", "space_group": "Pnma", "property": "Bader charges", "method": {"name": "r²SCAN, with Bader's analysis of the density", "program": "our DFT code", "known_error": "In our tests on over 100 crystals, our DFT code's and VASP's mean charges of an element differed by 0.01 e in the median, and by about 0.3 e at most, in perchlorates, where our DFT code's match a calculation with all the electrons."}, "notes": ["A Bader charge is not an oxidation state: in a salt it's usually smaller, and in an alloy it also counts how the atoms share the space.", "Our own script averages the atoms' charges, and gives any maximum of the density on a bond between two like atoms of a non-metal or metalloid to those atoms.", "The remaining notes are on the crystal's structure and ground state.", "The gap in r²SCAN is typically 20 to 30% too narrow, by our tests.", "r²SCAN can choose the wrong magnetic order, or give one to a crystal that really has none."], "caution": "The crystal's structure or ground state is in some doubt; see the notes after the results.", "structure": {"cell": {"a": 11.53, "b": 6.533, "c": 5.291}, "sites": [["Na", "4a", 0, 0, 0], ["Gd", "4c", 0.2218, 0.25, 0.4998], ["Ge", "4c", 0.4047, 0.25, 0.0596], ["O", "4c", 0.0452, 0.25, 0.3179], ["O", "4c", 0.3922, 0.25, 0.7337], ["O", "8d", 0.1707, 0.5442, 0.7099]], "relaxed_in": "r²SCAN", "starting_structure": "a calculated one from the Materials Project"}, "values": {"mean_charges_e": {"Na": 0.88, "Gd": 2.22, "Ge": 2.41, "O": -1.38}, "mean_basin_volumes_Å3": {"Na": 8.4, "Gd": 15.3, "Ge": 8.1, "O": 17.0}}, "ground_state": {"method": "r²SCAN", "program": "our DFT code", "energy_above_hull_meV_per_atom": 0, "magnetic_order": "antiferromagnetic", "kind_of_order_is_decided_in_this_method": false}, "notes_on_the_results": {"notes": ["The remaining notes are on the crystal's structure and ground state.", "The magnetic order is undecided, since the lowest states are too close to rank with confidence.", "The gap depends on the order: in r²SCAN and on the same k-points, another state, with a net moment of 3.5 μB per formula unit, has a gap that is 0.08 eV narrower."]}, "run_times": {"this_property": ["Our DFT code, r²SCAN single point with Bader charges (28 atoms, 108 k-points, spin-polarised): 79 s on 16 vCPUs (AMD EPYC)."]}}